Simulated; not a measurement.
{"fragment": "I", "formula": "I", "covered_by": "O*, 12 in the cell, or 11.8 a nm²", "face": "Ru(0001)", "about": "Part of a network of reactions for the thermal atomic layer deposition of Ru on itself. The slab was cut from the crystal at rev-vdW-DF2's lattice (a = 2.711, c = 4.276 Å), and is 6.4 Å thick, with its lowest 50% of atoms held. In rev-vdW-DF2's tests of this slab with Cl, CO and an adatom, a finer k-mesh than the energies' moved an energy of adsorption by up to 0.01 eV (0.5%), a wider cell (where the site was the same) by 0.01 eV (0.6%), and more held layers by 0.07 eV (3.3%), where the percentages are of those energies' mean size.", "method": "Plane-wave PAW DFT in our DFT code. rev-vdW-DF2 made the structures and vibrations, from starts that learned potentials proposed, and r²SCAN+rVV10, optB88-vdW and RPBE are single points on those structures. optB88-vdW is close kin to rev-vdW-DF2, so their agreement shows little. RPBE has no dispersion, so it binds large fragments too weakly, to the slab and to each other. A star marks what is adsorbed. Energies are electronic, with no zero-point energy unless they say so. PET-MAD ran with D3 dispersion. The slab is Ru64, with its lowest 32 atoms held, in a cell of 1.02 nm² by 22.5 Å, with a dipole correction. Its k-mesh is 2×2 shifted for structures and 3×3 shifted for energies, which are extrapolated from a Gaussian smearing of 0.2 eV. Each energy had a search for lower electronic states. rev-vdW-DF2's also tested for a magnet, and the other methods have spin only where it found one. In a bond or a structure the slab's atoms are marked (s) and the layer's (l), and z is from the slab's highest atom under the layer alone. Atoms count as bonded within 1.22 times the sum of their covalent radii plus 0.1 Å, and hollows of different stacking aren't told apart. Wavenumbers are with the slab held still, so by the reduced mass the stretch of a bond to one of its atoms is too low, by up to about half where that atom is much the lighter. The layer is held still too, so the stretch of a heavy atom's bond to one of its light atoms can be several times too low. The layer's copies are spectators, and whatever the equation names is added to them. Every structure has that same count, which stay whole on the slab but are arranged anew, and its energy is taken against the layer alone, as its own search arranged it, which needn't be the lowest way. What is added can squeeze the spectators into the rest of a small cell, which can cost more than on a wide face at this coverage. Only a metal atom that is added, bare or in a complex, may bond to spectators, and not if one of its ligands is their like. Any other bond to one counts as another species, and so as another step. Whether such a layer would form, or last at a process's temperature, isn't tested here.", "the_layer_alone_in_rev-vdW-DF2": {"copies_by_their_bonds": {"O to 3 Ru": 12}}, "known_errors": ["Against 9 binding energies of H, O and small molecules on Ru, Rh and Ir, derived from measurements, the mean absolute error was 0.33 eV (29% of the mean size) in rev-vdW-DF2, 0.49 (43%) in r²SCAN+rVV10, 0.33 (29%) in optB88-vdW and 0.29 (25%) in RPBE. In rev-vdW-DF2, all of them were too strong. RPBE's error is mostly that of NH₃ and two alkanes, which it binds too weakly or not at all. In rev-vdW-DF2, 7 differences between them of over 0.2 eV (0.61 on average) were 25% off, and 100% had the right sign. So rev-vdW-DF2 missed our pass mark (0.2 eV and 25%, with differences under 50% off and 85% right in sign). Trends between faces are barely tested. No measured case had a halogen, a precursor or a large ligand, or was on Mo or a compound.", "That check is of clean faces. Among spectators only two values were checked, water's binding among O on Ru and CO's barrier to burning among O on Rh (with 0.44 of a layer, against the measured 0.5), and the mean absolute error was 0.18 eV (20% of the mean size) in rev-vdW-DF2, 0.33 (37%) in r²SCAN+rVV10, 0.18 (21%) in optB88-vdW and 0.27 (30%) in RPBE. These are too few for a pass.", "A lower arrangement may exist. A fragment that is no step's reactant has seldom had such a start.", "Of 161 random states and tops on covered faces, a search twice as long from another seed found one lower by over 0.1 eV for 29 (18%), by 1.12 eV at most, and only a higher one for 25. It found one for 1 of the 2 that had none.", "In 14 random cases with no spin in the narrower cells, VASP's r²SCAN+rVV10 gave the saddles' heights over their two ends within 0.008 eV of this program's on average (1.0% of their mean size), and 0.04 eV at worst."], "search": "The learned potential PET-MAD relaxed 56 starts, and then 32 changes to the lowest. Another learned potential relaxed the lowest again. DFT relaxed 4 of the proposed structures.", "reaction": "I(g) → I*", "its_energy_eV": {"covered": {"rev-vdW-DF2": -2.32, "r²SCAN+rVV10": -2.55, "optB88-vdW": -2.24, "RPBE": -1.46, "range": "1.09 eV, 51% of their mean size (0.31 eV without RPBE)", "signs": "agree"}, "clean": {"rev-vdW-DF2": -3.7, "r²SCAN+rVV10": -3.9, "optB88-vdW": -3.61, "RPBE": -2.98}}, "rise_from_the_clean_face_eV": {"rev-vdW-DF2": 1.38, "r²SCAN+rVV10": 1.35, "optB88-vdW": 1.36, "RPBE": 1.51, "range": "0.16 eV, 11% of their mean size (0.03 eV without RPBE)", "signs": "agree"}, "in_rev-vdW-DF2": {"bonded": "I to 3 Ru", "bonded_on_the_clean_face": "I to 3 Ru", "bonds_to_the_slab_Å": {"I1–Ru(s)": [2.69, 2.78, 2.78]}, "bader_charge_e": 0.02, "work_function_eV": {"the_layer_alone": 6.48, "with_it": 5.88}, "wavenumbers_cm-1": "67 70 131", "to_the_nearest_spectators_Å": ["I1–O(l) 3.35", "I1–O(l) 3.36", "I1–O(l) 3.93"], "structure_Å": "I1 0.00 0.00 2.20; Ru(s) -1.30 1.01 -0.04; Ru(s) 0.00 -1.29 -0.16; Ru(s) 1.29 1.01 -0.04; O(l) 2.63 1.79 1.17; O(l) -2.64 1.79 1.17; O(l) 2.59 -2.79 1.23"}, "run_times": ["a search for a fragment's layers with the learned potential PET-MAD (82 atoms): 707 s on 16 vCPUs (AMD EPYC).", "anneals by molecular dynamics, and relaxations with a learned potential, and not DFT (76 atoms): 113 s on one shared H100.", "relaxations with a learned potential, and not DFT, 2 runs (76 to 77 atoms): 1 s each on one shared H100.", "rev-vdW-DF2 relaxation of a slab in our DFT code, 8 runs (76 to 77 atoms): 34 to 142 s each on 16 vCPUs (AMD EPYC, Intel Xeon).", "rev-vdW-DF2 single point on a slab in our DFT code, with a search for lower electronic states, 3 runs (76 to 77 atoms): 17 to 821 s each on 16 vCPUs (AMD EPYC, Intel Xeon).", "a search for a fragment's poses with the learned potential PET-MAD (65 atoms): 50 s on 16 vCPUs (AMD EPYC).", "a search for a fragment's poses among spectators with the learned potential PET-MAD (77 atoms): 99 s on 16 vCPUs (Intel Xeon).", "r²SCAN+rVV10 single point on a slab in our DFT code, with a search for lower electronic states, 2 runs (76 to 77 atoms): 132 to 438 s each on 16 vCPUs (AMD EPYC, Intel Xeon).", "optB88-vdW single point on a slab in our DFT code, with a search for lower electronic states, 2 runs (76 to 77 atoms): 44 to 75 s each on 16 vCPUs (AMD EPYC, Intel Xeon).", "RPBE single point on a slab in our DFT code, with a search for lower electronic states, 2 runs (76 to 77 atoms): 33 to 55 s each on 16 vCPUs (AMD EPYC, Intel Xeon).", "rev-vdW-DF2 force constants of an adsorbate by finite differences in our DFT code (77 atoms): 101 s on 16 vCPUs (Intel Xeon)."]}